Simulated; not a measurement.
{"formula": "RuNb3S6", "space_group": "P6_322", "property": "band gap", "method": {"name": "HSE06, without phonons or spin–orbit coupling", "program": "dft", "known_error": "In our tests HSE06 left no gap in two magnets that are measured to have one of about 1 eV or more."}, "notes": ["The calculation keeps the crystal's symmetry, so it could miss a gap that needs orbitals or charges to order, or atoms to pair.", "Spin–orbit coupling, which is left out, can open a gap in a partly filled 4d or 5d shell.", "An atomic sphere holds only a third to three quarters of a 4d or 5d ion's spin."], "caution": "The crystal's structure or ground state is in some doubt; see the notes after the results.", "structure": {"cell": {"a": 5.789, "c": 11.918}, "sites": [["Ru", "2c", "1/3", "2/3", 0.25], ["Nb", "2a", 0, 0, 0], ["Nb", "4f", "1/3", "2/3", 0.5029], ["S", "12i", 0.002, 0.3342, 0.3688]], "relaxed_in": "r²SCAN", "starting_structure": "a calculated one from the Open Quantum Materials Database"}, "values": {"band_gap_eV": 0.0, "sizes_of_the_largest_moments_within_atomic_spheres_μB": {"Ru": 0.35}}, "ground_state": {"method": "r²SCAN", "program": "dft", "energy_above_hull_meV_per_atom": 0, "band_gap_eV": 0.0, "magnetic_order": "antiferromagnetic"}, "notes_on_the_results": {"notes": ["The valence and conduction bands overlap, by at least 0.04 eV.", "The remaining notes are on the crystal's structure and ground state.", "Only some starts reach its moments, and DFT often gives such a metal moments that the real one lacks, so this one's may not be real."]}, "run_times": {"this_property": ["HSE06 single point with band energies (20 atoms, 75 k-points, bands at 7 k-points, spin-polarised): 3.1 min on 16 vCPUs (AMD EPYC).", "PBEsol+U single point (20 atoms, 18 k-points, spin-polarised): 16 s on 4 vCPUs (AMD EPYC).", "HSE06 single point (20 atoms, 75 k-points, spin-polarised): 81 s on 16 vCPUs (AMD EPYC).", "Together these used 73 vCPU-minutes."]}}